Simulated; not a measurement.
{"series": "Core levels of the products of the adsorption of the methylaluminium chlorides on bare Si₀.₅Ge₀.₅(100), with buckled dimers (p(2×2))", "what_changes": "the number of Cl", "about": "These values are gathered from the members' own records, and the series may have further members that aren't given here. A pair of members is compared in the methods that have both. The methods disagree on it if two put it in opposite orders, each by more than any stated margin, and it's otherwise too close to tell if one is within that margin. Signs are counted likewise. A percentage is null where the mean size is within the margin. Agreement between methods doesn't show that they're right.", "quantities": [{"quantity": "Al 2p3/2 binding energy from the clean face's vacuum level, in eV", "methods_and_checks": ["Plane-wave PAW DFT in VASP 6.6.1, as the difference of total energies with and without a core hole, corrected on a surface for the hole's periodic images. Each functional takes the same structure, which r²SCAN+rVV10 in our DFT code relaxed, mostly from a learned potential's proposal. Each element's binding energies are tied to one measured line, so the functionals' agreement on their size shows little, and it's their changes between members that test them. The runs have a frozen core, and on our test molecules r²SCAN's 2p shifts of Al, Si, P and S were on average 6 to 7% larger than all-electron PySCF's, by up to 0.6 eV, and some metals' were off by as large a share or more. A small shift whose initial- and final-state parts nearly cancel can be off by a larger one. A member with unlike atoms of an element gives the sort that its note names. Unless the quantity names an element, that atom can be of another element from one member to the next, as the one that binds comes first. Outside metals each face has its own zero, its vacuum level, so a change of binding energy between faces includes that of their potentials, and spectra wouldn't show it as it stands. Members can differ in their site and coverage, and their own records have the known errors."], "members": [{"member": "AlMe3", "note": "2p3/2 of Al in C2H6Al, bonded to 2 C, and to Ge and Si of the surface; its sort is unchecked against measurements", "r²SCAN": 79.04, "HSE06": 79.04, "PBEsol": 78.82}, {"member": "AlMe2Cl", "note": "2p3/2 of Al in CH3AlCl, bonded to C and Cl, and to Ge of the surface; its sort is unchecked against measurements", "r²SCAN": 79.24, "HSE06": 79.25, "PBEsol": 79.02}], "agreement": {"margin": 0.1, "all methods": {"on_each_member's_sign": {"agree": 2, "disagree": 0}, "on_each_pair's_order": {"agree": 1, "disagree": 0}}, "HSE06 against r²SCAN": {"on_each_member's_sign": {"agree": 2, "disagree": 0}, "on_each_pair's_order": {"agree": 1, "disagree": 0}, "mean_difference": 0.005, "mean_absolute_difference_as_percent_of_the_mean_size": 0.0, "mean_absolute_difference_in_changes_between_members_as_percent_of_their_mean_size": 5.0}, "PBEsol against r²SCAN": {"on_each_member's_sign": {"agree": 2, "disagree": 0}, "on_each_pair's_order": {"agree": 1, "disagree": 0}, "mean_difference": -0.22, "mean_absolute_difference_as_percent_of_the_mean_size": 0.3, "mean_absolute_difference_in_changes_between_members_as_percent_of_their_mean_size": 0.0}}}, {"quantity": "shift of the named atom's line from the free molecule's, in eV", "methods_and_checks": ["Plane-wave PAW DFT in VASP 6.6.1, as the difference of total energies with and without a core hole, corrected on a surface for the hole's periodic images. Each functional takes the same structure, which r²SCAN+rVV10 in our DFT code relaxed, mostly from a learned potential's proposal. Each element's binding energies are tied to one measured line, so the functionals' agreement on their size shows little, and it's their changes between members that test them. The runs have a frozen core, and on our test molecules r²SCAN's 2p shifts of Al, Si, P and S were on average 6 to 7% larger than all-electron PySCF's, by up to 0.6 eV, and some metals' were off by as large a share or more. A small shift whose initial- and final-state parts nearly cancel can be off by a larger one. A member with unlike atoms of an element gives the sort that its note names. Unless the quantity names an element, that atom can be of another element from one member to the next, as the one that binds comes first. Outside metals each face has its own zero, its vacuum level, so a change of binding energy between faces includes that of their potentials, and spectra wouldn't show it as it stands. Members can differ in their site and coverage, and their own records have the known errors."], "members": [{"member": "AlMe3", "note": "2p3/2 of Al in C2H6Al, bonded to 2 C, and to Ge and Si of the surface; counted from free AlMe3's Al bonded to 3 C; its sort is unchecked against measurements", "r²SCAN": -0.3, "HSE06": -0.26, "PBEsol": -0.49}, {"member": "AlMe2Cl", "note": "2p3/2 of Al in CH3AlCl, bonded to C and Cl, and to Ge of the surface; counted from free AlMe2Cl's Al bonded to 2 C and Cl; its sort is unchecked against measurements", "r²SCAN": -1.22, "HSE06": -1.18, "PBEsol": -1.35}], "agreement": {"margin": 0.1, "all methods": {"on_each_member's_sign": {"agree": 2, "disagree": 0}, "on_each_pair's_order": {"agree": 1, "disagree": 0}}, "HSE06 against r²SCAN": {"on_each_member's_sign": {"agree": 2, "disagree": 0}, "on_each_pair's_order": {"agree": 1, "disagree": 0}, "mean_difference": 0.04, "mean_absolute_difference_as_percent_of_the_mean_size": 5.3, "mean_absolute_difference_in_changes_between_members_as_percent_of_their_mean_size": 0.0}, "PBEsol against r²SCAN": {"on_each_member's_sign": {"agree": 2, "disagree": 0}, "on_each_pair's_order": {"agree": 1, "disagree": 0}, "mean_difference": -0.16, "mean_absolute_difference_as_percent_of_the_mean_size": 21.1, "mean_absolute_difference_in_changes_between_members_as_percent_of_their_mean_size": 6.5}}}, {"quantity": "C 1s binding energy from the clean face's vacuum level, in eV", "methods_and_checks": ["Plane-wave PAW DFT in VASP 6.6.1, as the difference of total energies with and without a core hole, corrected on a surface for the hole's periodic images. Each functional takes the same structure, which r²SCAN+rVV10 in our DFT code relaxed, mostly from a learned potential's proposal. Each element's binding energies are tied to one measured line, so the functionals' agreement on their size shows little, and it's their changes between members that test them. The runs have a frozen core, and on our test molecules r²SCAN's 2p shifts of Al, Si, P and S were on average 6 to 7% larger than all-electron PySCF's, by up to 0.6 eV, and some metals' were off by as large a share or more. A small shift whose initial- and final-state parts nearly cancel can be off by a larger one. A member with unlike atoms of an element gives the sort that its note names. Unless the quantity names an element, that atom can be of another element from one member to the next, as the one that binds comes first. Outside metals each face has its own zero, its vacuum level, so a change of binding energy between faces includes that of their potentials, and spectra wouldn't show it as it stands. Members can differ in their site and coverage, and their own records have the known errors."], "members": [{"member": "AlMe3", "note": "1s of C in CH3, bonded to 3 H, and to Si of the surface; its sort is unchecked against measurements", "r²SCAN": 288.84, "HSE06": 288.81, "PBEsol": 288.83}, {"member": "AlMe2Cl", "note": "1s of C in CH3, bonded to 3 H, and to Si of the surface; its sort is unchecked against measurements", "r²SCAN": 288.84, "HSE06": 288.82, "PBEsol": 288.83}], "agreement": {"margin": 0.1, "all methods": {"on_each_member's_sign": {"agree": 2, "disagree": 0}, "on_each_pair's_order": {"agree": 0, "disagree": 0, "too_close_to_tell": 1}}, "HSE06 against r²SCAN": {"on_each_member's_sign": {"agree": 2, "disagree": 0}, "on_each_pair's_order": {"agree": 0, "disagree": 0, "too_close_to_tell": 1}, "mean_difference": -0.025, "mean_absolute_difference_as_percent_of_the_mean_size": 0.0, "mean_absolute_difference_in_changes_between_members_as_percent_of_their_mean_size": null}, "PBEsol against r²SCAN": {"on_each_member's_sign": {"agree": 2, "disagree": 0}, "on_each_pair's_order": {"agree": 0, "disagree": 0, "too_close_to_tell": 1}, "mean_difference": -0.01, "mean_absolute_difference_as_percent_of_the_mean_size": 0.0, "mean_absolute_difference_in_changes_between_members_as_percent_of_their_mean_size": null}}}, {"quantity": "shift from the substrate's own line, of a surface atom that the species has changed, in eV", "methods_and_checks": ["Plane-wave PAW DFT in VASP 6.6.1, as the difference of total energies with and without a core hole, corrected on a surface for the hole's periodic images. Each functional takes the same structure, which r²SCAN+rVV10 in our DFT code relaxed, mostly from a learned potential's proposal. Each element's binding energies are tied to one measured line, so the functionals' agreement on their size shows little, and it's their changes between members that test them. The runs have a frozen core, and on our test molecules r²SCAN's 2p shifts of Al, Si, P and S were on average 6 to 7% larger than all-electron PySCF's, by up to 0.6 eV, and some metals' were off by as large a share or more. A small shift whose initial- and final-state parts nearly cancel can be off by a larger one. A member with unlike atoms of an element gives the sort that its note names. Unless the quantity names an element, that atom can be of another element from one member to the next, as the one that binds comes first. Outside metals each face has its own zero, its vacuum level, so a change of binding energy between faces includes that of their potentials, and spectra wouldn't show it as it stands. Members can differ in their site and coverage, and their own records have the known errors."], "members": [{"member": "AlMe3", "note": "2p3/2 of surface Si bonded to 3 Ge, and to C of the species; its sort is unchecked against measurements", "r²SCAN": 0.14, "HSE06": 0.14, "PBEsol": 0.12}, {"member": "AlMe2Cl", "note": "2p3/2 of surface Si bonded to Si and 2 Ge, and to C of the species; its sort is unchecked against measurements", "r²SCAN": 0.22, "HSE06": 0.24, "PBEsol": 0.19}], "agreement": {"margin": 0.1, "all methods": {"on_each_member's_sign": {"agree": 2, "disagree": 0}, "on_each_pair's_order": {"agree": 0, "disagree": 0, "too_close_to_tell": 1}}, "HSE06 against r²SCAN": {"on_each_member's_sign": {"agree": 2, "disagree": 0}, "on_each_pair's_order": {"agree": 0, "disagree": 0, "too_close_to_tell": 1}, "mean_difference": 0.01, "mean_absolute_difference_as_percent_of_the_mean_size": 5.6, "mean_absolute_difference_in_changes_between_members_as_percent_of_their_mean_size": null}, "PBEsol against r²SCAN": {"on_each_member's_sign": {"agree": 2, "disagree": 0}, "on_each_pair's_order": {"agree": 0, "disagree": 0, "too_close_to_tell": 1}, "mean_difference": -0.025, "mean_absolute_difference_as_percent_of_the_mean_size": 13.9, "mean_absolute_difference_in_changes_between_members_as_percent_of_their_mean_size": null}}}]}